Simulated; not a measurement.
{"formula": "Au3SiP7", "space_group": "P2_1/m", "property": "electric field gradients and quadrupole couplings", "method": {"name": "r²SCAN", "program": "dft", "known_error": "These runs use's own PAW data, which differ from the ground state's."}, "notes": ["The gradients are for atoms at rest. Vzz is the tensor's principal value of largest size. A coupling is the size of eQVzz/h, for the isotope's tabulated quadrupole moment Q (Stone, IAEA, INDC(NDS)-0833, 2021). A site's number counts its element's sites in the structure's order.", "Spin–orbit coupling is left out, which can move the gradients at and beside Au. In our tests it moved some heavy elements' by next to nothing, and Bi's in Bi₂Se₃ by over half.", "At Si, P1, P2, P3 and P4, a coarser mesh of k-points may change the gradient by up to a quarter, or by 0.04 × 10²¹ V/m² where it is small."], "caution": "Some of these results are doubtful; see the notes after them.", "structure": {"cell": {"a": 6.201, "b": 10.879, "c": 6.236, "beta": 107.98}, "sites": [["Au", "2e", 0.0644, 0.25, 0.2916], ["Au", "4f", 0.3133, 0.6134, 0.7011], ["Si", "2e", 0.6973, 0.25, 0.9566], ["P", "2e", 0.2985, 0.25, 0.7185], ["P", "4f", 0.1678, 0.08, 0.8254], ["P", "4f", 0.2042, 0.6005, 0.2833], ["P", "4f", 0.2841, 0.0856, 0.1935]], "relaxed_in": "r²SCAN", "starting_structure": "a guess, made by putting other elements into another crystal's structure, and relaxing or resizing it with learned potentials"}, "values": {"sites": {"Au1": {"Vzz_1e21_V_per_m2": 19.0, "asymmetry": 0.06, "Vzz_axis": "towards a neighbouring P", "isotope": "197Au", "quadrupole_coupling_size_MHz": 251, "highest_NQR_line_MHz": 126}, "Au2": {"Vzz_1e21_V_per_m2": -12.3, "asymmetry": 0.5, "Vzz_axis": "towards a neighbouring P", "isotope": "197Au", "quadrupole_coupling_size_MHz": 162, "highest_NQR_line_MHz": 84.5}, "Si": {"Vzz_1e21_V_per_m2": -1.57, "asymmetry": 0.79}, "P1": {"Vzz_1e21_V_per_m2": -6.56, "asymmetry": 0.87}, "P2": {"Vzz_1e21_V_per_m2": -5.85, "asymmetry": 0.25}, "P3": {"Vzz_1e21_V_per_m2": -6.02, "asymmetry": 0.47}, "P4": {"Vzz_1e21_V_per_m2": -6.92, "asymmetry": 0.79}}}, "ground_state": {"method": "r²SCAN", "program": "dft", "energy_above_hull_meV_per_atom": 31, "magnetic_order": "none"}, "notes_on_the_results": {"notes": ["By Löwdin's projections in the DFT code, Au1's d orbitals hold 9.59 electrons, and dxy + dx²−y² − (dxz + dyz)/2 − dz² is +0.01, with z along the axis of Vzz; Au2's d orbitals hold 9.61 electrons, and dxy + dx²−y² − (dxz + dyz)/2 − dz² is +0.02, with z along the axis of Vzz. These counts move charge from anions to cations, so they compare only between sites with like neighbours, and to about 0.03 electron. A positive imbalance makes Vzz more positive, but uneven p orbitals, which aren't counted, often outweigh it.", "The gradient at Au1 and Au2 is less sure than the known error says. Those of linear gold(I) were 11 to 38% too small, and those of square-planar gold(III) up to 1.9 mm/s off, most of all where the measured one is near zero.", "Where the asymmetry is near 1, Vzz's sign and axis say little.", "The remaining notes are on the crystal's structure and ground state.", "The ground state's bands, in r²SCAN, touch or overlap only slightly, and that functional can close a real gap."]}, "run_times": {"this_property": ["r²SCAN single point with electric field gradients (22 atoms, 500 k-points): 89 s on 16 vCPUs (Intel Xeon).", "r²SCAN single point with electric field gradients on a coarser k-mesh as a check (22 atoms, 256 k-points): 2.5 min on 4 vCPUs (Intel Xeon).", "r²SCAN single point (22 atoms, 256 k-points): 53 s on 16 vCPUs (AMD EPYC).", "Together these used 48 vCPU-minutes."]}}